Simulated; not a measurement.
{"formula": "PbTcO4Br", "space_group": "C2/m", "property": "effective masses", "method": {"name": "r²SCAN+rVV10 without spin–orbit coupling or phonons, as the bare bands' conductivity masses, averaged over each edge's carriers at 300 K", "program": "The DFT code and BoltzTraP2 26.3.1", "known_error": "In our tests against HSE06 with spin–orbit coupling, r²SCAN's mean masses were 8% off for the electrons of 12 semiconductors and 13% off for the holes of nine, which were mostly too light."}, "notes": ["A carrier's mass is the harmonic mean over directions.", "The distance to the next band is the least at one k-point, among the states within 0.1 eV of the edge.", "Spin–orbit coupling on its heavy atoms can change the masses markedly.", "Values are capped at 50 mₑ. A heavier mass is only rough, and the interpolation's noise can make it far too light.", "Coordinates of k are in the reciprocal axes of the conventional cell.", "The remaining notes are on the crystal's structure and ground state.", "The gap in r²SCAN+rVV10 is typically 20 to 30% too narrow, by our tests."], "structure": {"cell": {"a": 10.79, "b": 7.715, "c": 7.261, "beta": 104.55}, "sites": [["Pb", "4i", 0.2057, 0, 0.1272], ["Tc", "4i", 0.3657, 0, 0.7338], ["O", "4i", 0.28, 0, 0.5018], ["O", "4i", 0.4755, 0, 0.2562], ["O", "8j", 0.1714, 0.3216, 0.1461], ["Br", "4i", 0.0273, 0, 0.7515]], "relaxed_in": "r²SCAN+rVV10", "starting_structure": "a calculated one from the Alexandria database"}, "values": {"electron_mass_mₑ": 3.0, "electron_masses_by_direction_mₑ": {"along [10−1]": 1.5, "along b": 4.4, "at 24° from [101]": 8.3}, "electron_density_of_states_mass_mₑ": 4.2, "effective_density_of_conduction_states_at_300_K_per_cm3": 2.1e+20, "conduction_bottom_at": "zone-boundary point k = (1, 0, −0.5)", "distance_to_the_next_conduction_band_eV": 0.14, "hole_mass_mₑ": 2.0, "hole_masses_by_direction_mₑ": {"along c": 0.67, "normal to the bc plane": "over 50", "along b": "over 50"}, "hole_density_of_states_mass_mₑ": 9.3, "effective_density_of_valence_states_at_300_K_per_cm3": 7.1e+20, "valence_top_at": "zone-boundary point k = (1, 0, 0)", "distance_to_the_next_valence_band_eV": 0.26}, "ground_state": {"method": "r²SCAN+rVV10", "program": "dft", "energy_above_hull_meV_per_atom": 30, "magnetic_order": "none"}, "notes_on_the_results": {"notes": ["Holes, whose edge lies at the zone-boundary point k = (1, 0, 0): 0.67 mₑ along c, 73 normal to the bc plane and 300 along b, with a harmonic mean of 1.98. Their density-of-states mass, with all bands and valleys, is 9.26 mₑ. At the edge's own wavevector, the next band lies 0.41 eV lower. Among the states within 0.1 eV of the edge, that vertical distance falls to about 0.26 eV."]}, "run_times": {"this_property": ["r²SCAN+rVV10 single point with band energies, 5 runs (14 atoms, 30 k-points): from 9 s (bands at 57 k-points) to 43 s (bands at 320 k-points) on 16 vCPUs (Intel Xeon), summing to 2.2 min.", "r²SCAN+rVV10 single point with band energies (14 atoms, 30 k-points, bands at 1 k-point): 12 s on 4 vCPUs (Intel Xeon).", "BoltzTraP2, band interpolation and Boltzmann transport (14 atoms, 7 bands, 576 irreducible k-points): 8 s on 4 vCPUs (AMD EPYC).", "Together these used 36 vCPU-minutes."]}}